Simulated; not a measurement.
{"formula": "VCuZnAl", "space_group": "P4mm", "property": "relaxed structure and formation energy", "method": {"name": "r²SCAN", "program": "dft", "known_error": "On magnetic metals in our tests, it missed measured formation enthalpies by 0.08 eV per atom and volumes by 2% on average. Its competing phases and elements may have used any of our builds. Put on one zero, their energies agreed within 0.13 meV per atom in nine of ten, but about one magnetic run in fifty ended in another state."}, "notes": ["A learned potential took the relaxation's first steps, and DFT finished it. No distortion of lower symmetry was looked for, except any that an order of spins or orbitals brings, so the crystal may be unstable against one.", "In our tests the cohesive energies of 22 transition metals missed by 0.4 eV per atom on average, and a compound carries its elements' errors in proportion.", "The states at the Fermi level are averaged over about 0.1 eV.", "The formation energy is relative to bcc V, fcc Cu, hcp Zn and fcc Al.", "Our list of phases has no other structure of this formula, so none was compared."], "caution": "Some of these results are doubtful; see the notes after them.", "structure": {"cell": {"a": 2.707, "c": 7.321}, "sites": [["V", "1a", 0, 0, 0], ["Cu", "1a", 0, 0, 0.4996], ["Zn", "1b", 0.5, 0.5, 0.7338], ["Al", "1b", 0.5, 0.5, 0.2674]], "relaxed_in": "r²SCAN", "before_relaxation": {"source": "a calculated one from the Alexandria database", "space_group": "P4mm", "cell": {"a": 2.739, "c": 7.236}, "sites": [["V", "1a", 0, 0, 0], ["Cu", "1a", 0, 0, 0.4984], ["Zn", "1b", 0.5, 0.5, 0.7383], ["Al", "1b", 0.5, 0.5, 0.2608]]}}, "values": {"formation_energy_eV_per_atom": -0.204, "energy_above_hull_meV_per_atom": 34, "cohesive_energy_eV_per_atom": 3.61, "band_gap_eV": 0.0, "states_at_fermi_level_per_eV_per_atom": 0.28, "unenhanced_sommerfeld_coefficient_mJ_per_K2_per_mol_of_atoms": 0.67, "density_g_per_cm3": 6.4, "volume_Å3_per_atom": 13.41, "magnetic_order": "antiferromagnetic", "kind_of_order_is_decided_in_this_method": true, "net_moment_μB_per_formula_unit": 0.0, "dimensions_of_bonding": 3, "is_polar": true, "nearest_neighbours_Å": {"Cu–Al": 2.56, "Cu–Zn": 2.57, "V–V": 2.71}, "neighbours": {"V": "4 V at 2.71 Å, 4 Zn at 2.73 Å and 4 Al at 2.74 Å [cuboctahedron]", "Cu": "4 Al at 2.56 Å, 4 Zn at 2.57 Å and 4 Cu at 2.71 Å [cuboctahedron]", "Zn": "4 Cu at 2.57 Å, 4 Zn at 2.71 Å and 4 V at 2.73 Å [cuboctahedron]", "Al": "4 Cu at 2.56 Å, 4 Al at 2.71 Å and 4 V at 2.74 Å [cuboctahedron]"}, "shortest_distances_of_other_pairs_Å": {"Zn–Al": 3.41, "V–Cu": 3.66}, "lowest_mixture_of_other_formulas": [{"formula": "Cu5Zn8", "space_group": "I-43m", "share_of_atoms": 0.406, "formation_energy_eV_per_atom": -0.126, "structure_is_from": "the Materials Project"}, {"formula": "VAl", "space_group": "P2_1/m", "share_of_atoms": 0.375, "formation_energy_eV_per_atom": -0.351, "structure_is_from": "OQMD"}, {"formula": "Cu9Al4", "space_group": "P-43m", "share_of_atoms": 0.135, "formation_energy_eV_per_atom": -0.23, "structure_is_from": "the Materials Project"}, {"formula": "V3Al", "space_group": "Fm-3m", "share_of_atoms": 0.083, "formation_energy_eV_per_atom": -0.278, "structure_is_from": "our own calculations"}], "energy_above_that_mixture_meV_per_atom": 34}, "notes_on_the_results": {"notes": ["The hull is built from a list of measured and predicted phases of these elements, in the same method. Most of those were relaxed by a learned potential and then loosely by DFT, which in a few left the potential's cell as it was. Where a further search of such a phase's structure and magnetic order ended lower and lowers the hull, that result counts.", "Only some starts reach its moments, and DFT often gives such a metal moments that the real one lacks, so this one's may not be real.", "Its electrons could fill whole bands, but these overlap the next by at least 1.88 eV."]}, "run_times": {"relaxation_and_ground_state": ["The learned potential PET-OMat, first guess at the structure, which DFT may not use (4 atoms): 9 s on 4 vCPUs (AMD EPYC).", "r²SCAN single point, 22 runs: from 6 s (4 atoms, 648 k-points, light settings) to 20 s (8 atoms, 810 k-points, spin-polarised) on 4 vCPUs (AMD EPYC), summing to 4.5 min.", "r²SCAN relaxation, 3 runs (4 atoms, 726 k-points, 6 steps): from 12 s to 22 s (spin-polarised) on 4 vCPUs (AMD EPYC), summing to 51 s.", "r²SCAN relaxation, 2 runs: 8 s (4 atoms, 3,888 k-points, 2 steps) and 15 s (8 atoms, 384 k-points, spin-polarised, 8 steps) on 16 vCPUs (AMD EPYC).", "r²SCAN single point with band energies (8 atoms, 810 k-points, bands at 205 k-points, spin-polarised): 14 s on 16 vCPUs (AMD EPYC).", "Together these used 32 vCPU-minutes."]}}